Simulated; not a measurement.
{"conductor": "Zr (hcp)", "boundary": "Σ7 (41-50)[0001] symmetric tilt boundary", "disorientation_deg": 21.8, "series": ["The resistance of grain boundaries in Zr (hcp): symmetric tilt about [0001]", "The resistance of grain boundaries in Zr (hcp): twins by 180° about the boundary's normal", "The resistance of the Σ7 (41-50)[0001] symmetric tilt boundary in hcp conductors"], "method": "Landauer transmission at zero bias between two semi-infinite perfect crystals, from plane-wave PAW DFT in our DFT code, in r²SCAN, PBEsol and LAK (the meta-GGA of Lebeda, Aschebrock and Kümmel), all on one structure. The junction's potential comes from a slab of 183 atoms, with about 15 Å or more of each crystal, k-points that span 38 Å or more, a Gaussian smearing of 0.1 eV and no search for lower electronic states. Each crystal's potential comes from a bulk run of its own. The plane waves fade out smoothly around 300 eV in r²SCAN, 300 eV in PBEsol and 570 eV in LAK. The conductance per area, G, is averaged over the electrons' energies at 300 K, with the atoms at rest, and is summed over 467 inequivalent k-points in r²SCAN, which the program refined. With G₁ and G₂ the perfect crystals' ballistic conductances, the specific resistance is 1/G − (1/G₁ + 1/G₂)/2, a formula that takes the arriving electrons' directions to be randomised. 1 fΩ m² is 10⁻¹⁵ Ω m². In r²SCAN, PBEsol and LAK we left out the program's second self-consistent run, at 300 K and on refined k-points.", "structure_found_by": "The clean boundary is flat, ordered and at 0 K. 15,797 trials on interatomic potentials, ranked by the learned potential PET-MAD, proposed its forms. r²SCAN relaxed the best in a periodic bicrystal, whose boundaries are about 14 Å apart, and this is the lowest that ended soundly, or the simplest that ties with it. It was then set between two perfect crystals at r²SCAN's lattice, which were held at the offset of that bicrystal's grains, and r²SCAN relaxed the 27 Å between them again, in a slab with about 7 Å or more of each.", "tests": "On 15 ordered grain boundaries in 11 conductors, 25 Å of each crystal in the slab changed the resistance by at most 0.5%. Relaxing a region about 10 Å thicker around each of those boundaries changed its resistance by at most 2%. As a second code, SIESTA with TBtrans repeated 200 of our smaller ordered boundaries in PBEsol, on the same structures and by the same formula. Of those, 95 had a guest, and 183 were drawn at random. It gave no result on 2 more. Our DFT code's whole resistance differed from SIESTA's by a median 1.3%, and by at most 20%.", "lab_check": "This method missed its lab check. As a share of what measured polycrystals show for each boundary crossed, which is itself uncertain by up to twofold, the median resistance of clean coincidence boundaries was about 90% in Al, 20% in Cu and 20% in Ni. Against less certain measurements it was about 50% in Au and 80% in Mo. Aluminium's coherent twin resisted 9 times as much as in its one measurement, in each of two programs. Earlier studies by this method missed too, as real boundaries in bulk metals resisted more than the calculated ones.", "doubts": ["Some of these results are doubtful; see the notes after them."], "results": {"r²SCAN": {"specific_resistance_fOhm_m2": 2.65, "conductance_per_fOhm_m2": 0.2113, "perfect_crystal's_ballistic_conductance_per_fOhm_m2": 0.479, "percent_of_channels_reflected": 55.9, "program's_estimate_of_the_k_sum's_error_in_the_conductance_percent": 0.7}, "PBEsol": {"specific_resistance_fOhm_m2": 2.48, "conductance_per_fOhm_m2": 0.2253, "perfect_crystal's_ballistic_conductance_per_fOhm_m2": 0.512, "percent_of_channels_reflected": 56.0, "program's_estimate_of_the_k_sum's_error_in_the_conductance_percent": 0.7}, "LAK": {"specific_resistance_fOhm_m2": 3.06, "conductance_per_fOhm_m2": 0.1925, "perfect_crystal's_ballistic_conductance_per_fOhm_m2": 0.468, "percent_of_channels_reflected": 58.9, "program's_estimate_of_the_k_sum's_error_in_the_conductance_percent": 0.8}}, "range_across_methods_as_percent_of_their_mean": 21.1, "resistivity_that_one_such_boundary_across_a_line_every_10_nm_would_add_uOhm_cm": {"r²SCAN": 26.5, "PBEsol": 24.8, "LAK": 30.6}, "copper_calculated_likewise": {"boundary": "Σ5 (210)[001] symmetric tilt boundary", "specific_resistance_fOhm_m2": {"r²SCAN": 0.142, "PBEsol": 0.14, "LAK": 0.146}, "this_boundary's_over_that": {"r²SCAN": 19, "PBEsol": 18, "LAK": 21}}, "the_boundary": {"about": "In r²SCAN, for the clean boundary in the periodic bicrystal. A bond joins atoms within 3.9 Å. An atom is disturbed if its neighbours lie, as a root mean square, over a tenth of the shortest bond from their places in either grain. The grains are distorted even in their middles, so the bicrystal's two boundaries interact. ", "lattice_constants_A": [3.245, 3.245, 5.154], "energy_J_m2": 0.525, "excess_volume_A3_per_A2": 0.08, "repeat's_area_A2": 76.6, "the_boundary's_plane_is": "a mirror", "disturbed_atoms_per_nm2": 40.4, "net_bonds_missing_per_nm2": 0.0, "shortest_distances_A": {"bicrystal": {"Zr–Zr": 2.86}, "bulk": {"Zr–Zr": 3.19}}}, "its_electrons": {"method": "r²SCAN", "percent_reflected_at_0.15_eV_below_the_Fermi_level_at_it_and_0.15_eV_above": [49, 55, 63]}, "structure": {"repeat_in_the_plane_A": [[5.154, 0.0, 0.0], [0.0, 14.8708, 0.0]], "lower_crystal": {"fills_the_heights_below_A": 0.501, "vectors_A": [[5.154, 0.0, 0.0], [0.0, 14.8708, 0.0], [0.0, -3.1866, 0.6133]], "atoms_A": [["Zr", 3.866, 12.392, 6.94], ["Zr", 1.289, 14.163, 7.553]]}, "atoms_between_A": [["Zr", 1.289, 4.588, 0.815], ["Zr", 3.867, 14.526, 0.775], ["Zr", 1.291, 1.418, 1.435], ["Zr", 3.867, 11.337, 1.416], ["Zr", 1.289, 13.133, 2.01], ["Zr", 3.867, 8.143, 2.015], ["Zr", 1.29, 9.913, 2.644], ["Zr", 3.867, 4.932, 2.667], ["Zr", 1.29, 6.719, 3.242], ["Zr", 3.869, 1.767, 3.261], ["Zr", 1.292, 3.512, 3.947], ["Zr", 3.864, 13.475, 3.808], ["Zr", 1.29, 0.363, 4.555], ["Zr", 3.867, 10.26, 4.474], ["Zr", 1.288, 12.077, 5.036], ["Zr", 3.867, 7.068, 5.049], ["Zr", 1.289, 8.817, 5.712], ["Zr", 3.871, 3.855, 5.788], ["Zr", 1.289, 5.672, 6.313], ["Zr", 3.873, 0.733, 6.343], ["Zr", 3.874, 12.428, 6.788], ["Zr", 1.297, 2.438, 7.14], ["Zr", 3.87, 9.183, 7.513], ["Zr", 1.305, 14.159, 7.663], ["Zr", 1.286, 11.001, 7.981], ["Zr", 3.867, 6.037, 8.083], ["Zr", 1.297, 7.741, 8.866], ["Zr", 3.883, 2.816, 8.967], ["Zr", 3.893, 14.53, 9.355], ["Zr", 1.288, 4.642, 9.35], ["Zr", 3.839, 11.383, 9.634], ["Zr", 1.34, 1.289, 10.468], ["Zr", 3.878, 8.277, 10.678], ["Zr", 1.256, 13.036, 10.778], ["Zr", 1.311, 9.966, 10.92], ["Zr", 3.841, 5.197, 11.008], ["Zr", 1.292, 6.885, 12.237], ["Zr", 3.895, 2.301, 12.281], ["Zr", 3.724, 14.3, 12.366], ["Zr", 1.295, 3.842, 12.371], ["Zr", 3.942, 11.237, 12.421], ["Zr", 1.315, 0.955, 13.88], ["Zr", 1.431, 12.684, 13.88], ["Zr", 1.234, 9.686, 13.88], ["Zr", 3.83, 8.25, 13.88], ["Zr", 3.883, 5.252, 13.88], ["Zr", 3.942, 11.237, 15.339], ["Zr", 1.295, 3.842, 15.389], ["Zr", 3.724, 14.3, 15.394], ["Zr", 3.895, 2.301, 15.479], ["Zr", 1.292, 6.885, 15.523], ["Zr", 3.841, 5.197, 16.751], ["Zr", 1.311, 9.966, 16.839], ["Zr", 1.256, 13.036, 16.982], ["Zr", 3.878, 8.277, 17.082], ["Zr", 1.34, 1.289, 17.291], ["Zr", 3.839, 11.383, 18.125], ["Zr", 1.288, 4.642, 18.41], ["Zr", 3.893, 14.53, 18.405], ["Zr", 3.883, 2.816, 18.792], ["Zr", 1.297, 7.741, 18.893], ["Zr", 3.867, 6.037, 19.677], ["Zr", 1.286, 11.001, 19.778], ["Zr", 1.305, 14.159, 20.097], ["Zr", 3.87, 9.183, 20.247], ["Zr", 1.297, 2.438, 20.62], ["Zr", 3.874, 12.428, 20.971], ["Zr", 3.873, 0.733, 21.417], ["Zr", 1.289, 5.672, 21.447], ["Zr", 3.871, 3.855, 21.971], ["Zr", 1.289, 8.817, 22.048], ["Zr", 3.867, 7.068, 22.711], ["Zr", 1.288, 12.077, 22.723], ["Zr", 3.867, 10.26, 23.285], ["Zr", 1.29, 0.363, 23.204], ["Zr", 3.864, 13.475, 23.951], ["Zr", 1.292, 3.512, 23.812], ["Zr", 3.869, 1.767, 24.499], ["Zr", 1.29, 6.719, 24.518], ["Zr", 3.867, 4.932, 25.093], ["Zr", 1.29, 9.913, 25.115], ["Zr", 3.867, 8.143, 25.744], ["Zr", 1.289, 13.133, 25.75], ["Zr", 3.867, 11.337, 26.343], ["Zr", 1.291, 1.418, 26.324], ["Zr", 3.867, 14.526, 26.985], ["Zr", 1.289, 4.588, 26.944]], "upper_crystal": {"fills_the_heights_above_A": 27.259, "vectors_A": [[-5.154, 0.0, 0.0], [0.0, -14.8708, 0.0], [0.0, 3.1866, 0.6133]], "atoms_A": [["Zr", 1.289, 2.478, 20.82], ["Zr", 3.866, 0.708, 21.433]]}}, "notes_on_the_results": {"doubts": ["Its disturbed atoms lie in separate layers, or spread over more than 9 Å, so it may include a fault beside the named boundary, and its values are those of the whole.", "Few or none of the search's random starts led straight to this form, so a lower one may well exist.", "The bicrystal in which it was searched was distorted even in its grains' middles, so thicker grains may have another form.", "An atom moved by 0.2 Å in the last relaxation, so this form differs from the bicrystal's."]}, "run_times": ["r²SCAN relaxation between two leads, in our DFT code (131 atoms): 554 s on 32 vCPUs (Intel Xeon).", "r²SCAN transmission in our DFT code (183 atoms): 208 s on one H100.", "PBEsol transmission in our DFT code (183 atoms): 4,825 s on 32 vCPUs (Intel Xeon).", "LAK transmission in our DFT code (183 atoms): 340 s on one H100."]}